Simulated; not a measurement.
{"material": "amorphous Ge₂₂Si₁₄Se₅₂Te₁₂", "family": "infrared chalcogenide glasses", "design": {"base": "Se", "second": "Si", "second_percent": 14, "third": "Te", "third_percent": 12, "fourth": "Ge", "fourth_percent": 22}, "nominal_atomic_percent": {"Ge": 22.0, "Se": 52.0, "Si": 14.0, "Te": 12.0}, "method": "One cell of this glass, which learned potentials quenched from the melt and DFT then relaxed. One cell's values scatter about the glass's. The melts were cooled under a load, which was chosen to bring six trial glasses near their measured densities. So fast a quench leaves more disorder than a real glass has, and the composition may really crystallise or unmix. VASP then calculated the cells in r²SCAN+rVV10 at one k-point, without spin. A cell counts as relaxed if no force is over 0.15 eV/Å. A learned potential proposes how the ions follow a strain or a field, and directions in which it slides are pinned. That can leave one cell's modulus a fifth too high. The moduli are Voigt's averages, an upper bound. Neighbours are counted within 0.4 Å of the sum of their covalent radii but not across four-membered rings, and their means are over the atoms. The mean bond length averages each kind of bond's median. The formation energy is from the elements' crystals and molecules, whose runs had their own cutoff and k-meshes, with no correction. The electrons' responses are plain r²SCAN's. The spectrum is of independent electrons on a finer mesh, with the empty bands raised by HSE06's shift. Tauc's line is fitted where α is 100,000 to 400,000 per cm. The index is at 1550 nm, from that spectrum alone. The index leaves out the defects' absorption, below the Tauc gap or under 0.25 eV in r²SCAN. A nearly gapless cell's index can be a fifth from the others'.", "check_against_measurements": {"summary": "Against measurements on chalcogenide films and glasses, this method's mean error, and its root-mean-square error in a change, were: density 3% low and 4% (32 cases, and 1 with no value); Young's modulus 14% low and 20% (32 cases); index 7% high and 11% (18 cases); dielectric constant κ 4% high and 24% (8 cases, and 2 with no value); Tauc gap 22% low and 29% (27 cases). Over amorphous materials of all sorts, they were 1% high and 2% for 50 bond lengths, and 1% high and 13% for 53 coordination numbers. Between like materials the Tauc gap did no better than predicting no change. There were too few cases to judge dielectric constant κ. No formation energy or thermal conductivity was compared.", "properties": {"density": {"bar": "met", "least_change_taken_as_resolved": "10%"}, "Young's modulus": {"bar": "missed, with an error in a change of 20%, against a bar of 13% and 44% for predicting no change", "least_change_taken_as_resolved": "22%"}, "refractive index": {"bar": "missed, with an error in a change of 11%, against a bar of 3.5% and 22% for predicting no change", "least_change_taken_as_resolved": "13%"}, "mean bond length": {"bar": "missed, with an error in a change of 2.7% among films, against a bar of 2% and 22% for predicting no change", "least_change_taken_as_resolved": "4%"}, "mean coordination number": {"bar": "missed, with an error in a change of 13% (15% among films), against a bar of 10% and 69% for predicting no change", "least_change_taken_as_resolved": "17%"}}, "failed": {"Tauc gap, between like materials": "an error in a change of 29%, against a bar of 9% and 24% for predicting no change"}}, "atoms_in_the_cell": {"Ge": 22, "Se": 52, "Si": 14, "Te": 12}, "density_g_per_cm3": 4.088, "youngs_modulus_gpa": 14.841, "mean_coordination": 2.72, "mean_bond_length_angstrom": 2.409, "formation_energy_ev_per_atom": -0.233, "bulk_modulus_gpa": 11.862, "shear_modulus_gpa": 5.746, "failures": [], "structure_from_the_learned_potential": {"cubic_cell_side_angstrom": 14.447, "positions_angstrom": {"Ge": [[2.096, 7.378, 0.48], [7.211, 12.556, 1.577], [11.712, 12.481, 4.907], [11.069, 4.515, 5.842], [12.776, 0.788, 10.136], [0.882, 12.316, 3.701], [10.21, 2.557, 8.095], [8.462, 0.569, 1.999], [10.244, 6.406, 8.243], [1.891, 1.688, 12.208], [13.992, 0.58, 1.789], [7.399, 3.817, 1.643], [4.656, 0.979, 2.398], [6.751, 7.229, 0.052], [3.658, 3.362, 5.836], [8.104, 12.659, 9.924], [1.378, 2.387, 2.623], [3.794, 5.437, 0.748], [7.221, 14.062, 13.034], [9.983, 6.122, 13.474], [5.715, 12.223, 10.386], [1.56, 6.156, 7.662]], "Se": [[5.441, 10.037, 11.337], [14.434, 0.629, 13.527], [2.295, 8.843, 13.045], [9.645, 3.125, 2.528], [8.376, 6.195, 9.693], [10.107, 6.679, 5.863], [14.277, 6.794, 0.121], [11.879, 11.691, 7.175], [8.844, 10.111, 5.982], [2.502, 9.312, 9.012], [6.069, 8.865, 7.714], [14.217, 10.23, 3.985], [11.744, 0.787, 8.005], [0.856, 12.331, 7.91], [9.637, 13.633, 4.637], [12.619, 3.634, 0.448], [8.29, 2.49, 9.436], [6.831, 1.321, 0.202], [11.665, 5.773, 11.848], [4.723, 12.091, 1.704], [4.889, 6.009, 2.822], [14.26, 6.879, 5.947], [9.343, 10.64, 9.695], [8.44, 13.442, 7.709], [12.785, 9.425, 12.363], [12.794, 12.961, 10.794], [10.472, 0.486, 0.302], [6.51, 5.128, 6.757], [1.245, 13.2, 1.572], [11.781, 2.373, 11.534], [1.332, 4.757, 3.18], [8.412, 10.696, 2.561], [5.419, 9.274, 4.288], [0.192, 6.997, 10.677], [11.775, 4.475, 8.252], [12.678, 3.886, 4.292], [2.799, 11.695, 5.034], [3.42, 6.768, 6.132], [7.64, 11.862, 13.788], [2.256, 8.576, 2.512], [1.172, 3.674, 6.813], [0.748, 3.878, 12.205], [4.514, 6.626, 9.853], [5.499, 5.436, 13.543], [0.706, 1.06, 9.781], [9.099, 3.873, 13.434], [11.588, 8.252, 8.901], [2.028, 12.229, 11.246], [6.25, 12.757, 5.013], [4.574, 12.365, 8.31], [9.434, 2.816, 5.885], [5.319, 9.032, 0.498]], "Si": [[7.171, 4.405, 8.817], [9.646, 11.501, 7.607], [12.49, 7.675, 10.925], [0.191, 8.065, 12.697], [0.15, 4.846, 5.134], [5.111, 6.776, 7.609], [4.76, 11.45, 3.849], [4.496, 8.262, 2.504], [8.271, 11.756, 4.535], [0.449, 13.198, 9.963], [13.517, 2.658, 13.037], [2.616, 11.547, 9.111], [10.509, 2.718, 0.475], [4.689, 8.888, 9.513]], "Te": [[9.275, 14.308, 11.494], [6.344, 2.429, 3.855], [11.918, 10.713, 3.034], [8.064, 6.598, 2.29], [13.78, 14.13, 4.852], [5.078, 3.41, 9.915], [8.354, 7.985, 12.675], [10.69, 6.899, 1.416], [2.727, 1.104, 4.516], [3.251, 2.818, 0.718], [4.9, 14.11, 11.911], [4.451, 1.684, 7.884]]}}, "structure_relaxed_by_dft": {"cubic_cell_side_angstrom": 14.579, "positions_angstrom": {"Ge": [[2.138, 7.367, 0.466], [7.275, 12.683, 1.526], [11.815, 12.602, 4.991], [11.268, 4.559, 5.898], [12.894, 0.804, 10.262], [0.925, 12.483, 3.783], [10.359, 2.597, 8.18], [8.44, 0.553, 1.999], [10.435, 6.456, 8.327], [1.81, 1.55, 12.434], [14.136, 0.608, 1.936], [7.452, 3.814, 1.707], [4.753, 1.126, 2.636], [6.732, 7.266, 0.034], [3.651, 3.531, 5.92], [8.136, 12.81, 9.934], [1.416, 2.425, 2.778], [3.803, 5.459, 0.821], [7.198, 14.134, 13.115], [10.004, 6.124, 13.594], [5.744, 12.336, 10.394], [1.603, 6.218, 7.737]], "Se": [[5.444, 10.144, 11.352], [14.446, 0.551, 13.737], [2.419, 8.679, 13.059], [9.732, 3.238, 2.582], [8.555, 6.262, 9.754], [10.304, 6.728, 5.954], [14.468, 6.751, 0.049], [11.961, 11.813, 7.255], [8.936, 10.249, 5.982], [2.538, 9.392, 8.984], [6.16, 8.947, 7.757], [14.386, 10.398, 4.055], [11.878, 0.808, 8.125], [0.847, 12.45, 7.947], [9.748, 13.764, 4.631], [12.661, 3.625, 0.467], [8.393, 2.557, 9.476], [6.831, 1.257, 0.139], [11.776, 5.83, 12.03], [4.766, 12.223, 1.71], [4.923, 6.158, 2.866], [14.459, 6.99, 6.025], [9.366, 10.771, 9.71], [8.516, 13.598, 7.723], [13.091, 9.445, 12.415], [12.918, 13.081, 10.853], [10.457, 0.504, 0.326], [6.608, 5.181, 6.841], [1.328, 13.443, 1.686], [11.847, 2.339, 11.682], [1.469, 4.813, 3.313], [8.512, 10.828, 2.553], [5.44, 9.417, 4.286], [0.16, 6.906, 10.693], [11.983, 4.525, 8.287], [12.862, 4.046, 4.286], [2.834, 11.729, 5.054], [3.484, 6.828, 6.206], [7.631, 11.934, 13.863], [2.26, 8.703, 2.434], [1.129, 3.733, 6.901], [0.715, 3.765, 12.408], [4.596, 6.718, 9.909], [5.481, 5.451, 13.703], [0.706, 1.034, 9.93], [9.155, 3.865, 13.566], [11.673, 8.343, 9.061], [1.995, 12.251, 11.279], [6.323, 12.88, 5.023], [4.566, 12.49, 8.337], [9.65, 2.835, 5.936], [5.377, 9.139, 0.486]], "Si": [[7.311, 4.488, 8.892], [9.708, 11.641, 7.629], [12.63, 7.69, 11.037], [0.287, 7.97, 12.724], [0.192, 4.948, 5.209], [5.2, 6.852, 7.664], [4.808, 11.599, 3.85], [4.509, 8.406, 2.491], [8.364, 11.893, 4.522], [0.437, 13.288, 10.021], [13.565, 2.595, 13.225], [2.614, 11.632, 9.135], [10.535, 2.737, 0.524], [4.726, 8.976, 9.52]], "Te": [[9.258, 14.433, 11.569], [6.343, 2.736, 4.001], [12.078, 10.852, 3.108], [8.022, 6.598, 2.271], [13.883, 14.273, 4.923], [5.294, 3.434, 10.099], [8.317, 7.915, 12.726], [10.646, 6.994, 1.382], [2.827, 1.159, 4.705], [3.304, 2.835, 0.837], [4.891, 14.181, 11.961], [4.473, 1.874, 7.98]]}}, "run_times": ["melt and quench on a learned NEP in LAMMPS, and an anneal on PET-MAD-S 1.6, 6 runs (100 atoms): 958 to 1,168 s each on 4 vCPUs (AMD EPYC).", "r²SCAN+rVV10 relaxation in VASP, 6 runs (100 atoms): 623 to 1,052 s each on 16 vCPUs (AMD EPYC, Intel Xeon).", "r²SCAN response to a field in VASP, 4 runs (100 atoms): 1,238 to 2,096 s each on 16 vCPUs (AMD EPYC, Intel Xeon).", "r²SCAN+rVV10 force constants in VASP, 4 runs (100 atoms): 446 to 753 s each on 16 vCPUs (AMD EPYC, Intel Xeon).", "r²SCAN+rVV10 elastic constants in VASP, 6 runs (100 atoms): 613 to 1,453 s each on 16 vCPUs (AMD EPYC, Intel Xeon).", "HSE06 levels in VASP, 4 runs (100 atoms): 160 to 297 s each on 16 vCPUs (AMD EPYC, Intel Xeon).", "r²SCAN optical spectrum in VASP, 4 runs (100 atoms): 328 to 536 s each on 16 vCPUs (Intel Xeon)."]}